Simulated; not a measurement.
{"formula": "Ti4RuS8", "space_group": "C2/m", "property": "relaxed structure and formation energy", "method": {"name": "r²SCAN", "program": "dft", "known_error": "On compounds other than oxides and halides in our tests, it missed measured formation enthalpies by 0.06 eV per atom and volumes by 1.6% on average. Its competing phases and elements may have used any of our builds. Put on one zero, their energies agreed within 0.13 meV per atom in nine of ten, but about one magnetic run in fifty ended in another state."}, "notes": ["A learned potential took the relaxation's first steps, and DFT finished it. No distortion of lower symmetry was looked for, except any that an order of spins or orbitals brings, so the crystal may be unstable against one.", "The hull is built from a list of measured and predicted phases of these elements, in the same method. Most of those were relaxed by a learned potential and then loosely by DFT, which in a few left the potential's cell as it was.", "In our tests the cohesive energies of 22 transition metals missed by 0.4 eV per atom on average, and a compound carries its elements' errors in proportion.", "The states at the Fermi level are averaged over about 0.1 eV.", "A label such as Ti1 counts that element's sites, in the structure's order.", "Our list of phases has no other structure of this formula, so none was compared."], "structure": {"cell": {"a": 11.332, "b": 6.842, "c": 8.113, "beta": 133.47}, "sites": [["Ti", "4g", 0, 0.263, 0], ["Ti", "4i", 0.262, 0, 0.5078], ["Ru", "2c", 0, 0, 0.5], ["S", "4i", 0.0316, 0, 0.825], ["S", "4i", 0.4532, 0, 0.1663], ["S", "8j", 0.2054, 0.244, 0.6678]], "relaxed_in": "r²SCAN", "before_relaxation": {"source": "a guess, made by putting other elements into another crystal's structure, and relaxing or resizing it with learned potentials", "space_group": "C2/m", "cell": {"a": 11.273, "b": 6.854, "c": 8.129, "beta": 133.31}, "sites": [["Ti", "4g", 0, 0.2626, 0], ["Ti", "4i", 0.2586, 0, 0.5107], ["Ru", "2c", 0, 0, 0.5], ["S", "4i", 0.0335, 0, 0.8264], ["S", "4i", 0.4536, 0, 0.1658], ["S", "8j", 0.2053, 0.2464, 0.6682]]}}, "values": {"formation_energy_eV_per_atom": -1.424, "energy_above_hull_meV_per_atom": 0, "cohesive_energy_eV_per_atom": 5.17, "band_gap_eV": 0.0, "states_at_fermi_level_per_eV_per_atom": 0.41, "unenhanced_sommerfeld_coefficient_mJ_per_K2_per_mol_of_atoms": 0.97, "density_g_per_cm3": 3.99, "volume_Å3_per_atom": 17.56, "magnetic_order": "none", "dimensions_of_bonding": 3, "is_polar": false, "nearest_neighbours_Å": {"Ti–S": 2.38, "Ru–S": 2.39}, "neighbours": {"Ti1": "6 S (2 at 2.39, 2 at 2.46 and 2 at 2.47 Å) [TiS₆ octahedron, angles 86 to 95°]", "Ti2": "6 S (1 at 2.38, 2 at 2.44 and 3 at 2.45 Å) and 1 Ru at 2.93 Å [TiS₆ octahedron, angles 86 to 93°]", "Ru": "6 S (4 at 2.39 and 2 at 2.40 Å) and 2 Ti at 2.93 Å [RuS₆ octahedron]", "S1": "1 Ru at 2.40 Å and 3 Ti (1 at 2.45 and 2 at 2.47 Å)", "S2": "3 Ti (1 at 2.38 and 2 at 2.39 Å)", "S3": "1 Ru at 2.39 Å and 3 Ti (1 at 2.44, 1 at 2.45 and 1 at 2.46 Å)"}, "shortest_distances_of_other_pairs_Å": {"Ti–Ti": 3.24}, "lowest_mixture_of_other_formulas": [{"formula": "Ti2S3", "space_group": "Cc", "share_of_atoms": 0.769, "formation_energy_eV_per_atom": -1.641, "structure_is_by_analogy": true}, {"formula": "RuS2", "space_group": "Pa-3", "share_of_atoms": 0.231, "formation_energy_eV_per_atom": -0.703, "structure_is_from": "the Materials Project"}], "energy_above_that_mixture_meV_per_atom": 0}, "notes_on_the_results": {"notes": ["Through its 6 S, Ti1 shares edges with 6 Ti, and corners with 4 Ru. Through its 6 S, Ti2 shares a face with 1 Ru, edges with 6 Ti, and corners with 2 Ru. Through its 6 S, Ru shares faces with 2 Ti, and corners with 12 Ti.", "The formation energy is relative to ω-Ti (lower in r²SCAN than its usual form), hcp Ru and orthorhombic S₈.", "The relaxed crystal is itself among the listed phases, one built by analogy with a form of FeTi₄S₈.", "No lower state came from starting with parallel or opposed spins. The first, coarse run had moments, which died in the relaxation."]}, "run_times": {"relaxation_and_ground_state": ["The learned potential PET-MAD, first guess at the structure, which DFT may not use (13 atoms): 11 s on 4 vCPUs (AMD EPYC).", "r²SCAN single point, 2 runs (13 atoms): 14 s (192 k-points, light settings) and 15 s (45 k-points, spin-polarised) on 4 vCPUs (AMD EPYC).", "r²SCAN single point, 9 runs: from 9 s to 23 s (both of those: 13 atoms, 192 k-points, spin-polarised, light settings) on 16 vCPUs (AMD EPYC), summing to 2.2 min.", "r²SCAN relaxation, 2 runs (13 atoms, 180 k-points, spin-polarised, 6 steps): 22 to 25 s each on 16 vCPUs (AMD EPYC).", "r²SCAN single point with band energies (13 atoms, 192 k-points, bands at 282 k-points): 16 s on 16 vCPUs (AMD EPYC).", "Together these used 55 vCPU-minutes."]}}